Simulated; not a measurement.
{"formula": "Na4Ga3Ge3O12Br", "space_group": "P-43n", "property": "band gap", "method": {"name": "HSE06, without phonons or spin–orbit coupling, but for the values that name the coupling", "program": "dft", "known_error": "In our tests on crystals other than halides to which it gave 4 to 6 eV, HSE06 missed 14 measured band gaps by 0.4 eV on average, nearly always too narrow, and 28 edges of absorption by as much, either way."}, "notes": ["The change that spin–orbit coupling makes to the gap is from HSE06 made self-consistent with it."], "values": {"band_gap_eV": 4.95, "gap_type": "direct", "valence_top_at": "Γ", "conduction_bottom_at": "Γ", "least_direct_gap_eV": 4.95, "band_gap_with_spin_orbit_eV": 4.81, "least_direct_gap_with_spin_orbit_eV": 4.81}, "structure": {"cell": {"a": 9.176}, "sites": [["Na", "8e", 0.1768, 0.1768, 0.1768], ["Ga", "6c", 0.25, 0.5, 0], ["Ge", "6d", 0.25, 0, 0.5], ["O", "24i", 0.0787, 0.3604, 0.6467], ["Br", "2a", 0, 0, 0]], "relaxed_in": "r²SCAN", "starting_structure": "a calculated one from the Materials Cloud three-dimensional crystals database, as copied in the data set Massive Atomic Diversity"}, "ground_state": {"method": "r²SCAN", "program": "dft", "energy_above_hull_meV_per_atom": 0, "band_gap_eV": 4.08, "magnetic_order": "none"}, "run_times": {"this_property": ["HSE06 single point (46 atoms, 2×2×2 k-mesh): 24 s on 16 vCPUs (AMD EPYC).", "r²SCAN+SOC single point with band energies (46 atoms, 3×3×3 k-mesh, with a search for the band edges over many further k-points): 38 s on 16 vCPUs (AMD EPYC).", "HSE06+SOC single point (46 atoms, 2×2×2 k-mesh): 1.7 min on 32 vCPUs (AMD EPYC).", "Together these used 71 vCPU-minutes."]}}